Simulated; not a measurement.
{"material": "amorphous Be₂Y₂O₅ on GaN", "family": "amorphous insulators on GaN and silicon carbide", "design": {"channel": "GaN", "host": "Be", "guest": "Y", "share": 0.5, "nitrogen": 0}, "what": "one cell of amorphous Be₂Y₂O₅", "formula": "Be26Y26O65", "method": "Quenched from the melt with the learned potential PET-MAD, which also gave the vibrations, and relaxed with its cell in r²SCAN (our DFT code). The gap with vibrations is from one snapshot, so its difference from the gap at rest is noisy. A gap is at Γ. It passes over one filled level for every 20 anions, and up to as many empty ones that are spread over fewer than ten atoms. The optical permittivity is from r²SCAN in VASP.", "check_against_measurements": {"summary": "Barriers for holes were compared with 18 photoemission values from three groups, mostly of simple oxides on GaN. A change of insulator within one group's values was 0.63 eV off, against 1.03 eV for predicting no change, but among the metal oxides alone it was hardly better than predicting no change. Barriers for electrons failed the same check (1.6 eV off, no better than no change), and oxynitrides, the interface's own dipole and the other properties are unchecked.", "properties": {"barrier for holes": {"bar": "missed, with an error in a change of 0.63 eV, where 0.5 was allowed and predicting no change gives 1.03", "least_change_taken_as_resolved": "0.65 eV"}}, "failed": {"barrier for electrons": "an error in a change of 1.63 eV, against a bar of 0.50 and 1.60 for predicting no change"}}, "known_limit": "Against 12 measured cases on GaN and SiC, ten of this method's conduction edges were within about 0.8 eV, as often high as low. MgO's was about 3 eV too low, and that of an oxide of Al and Ti 1.5 eV too high. So a change in the barrier for electrons between insulators was no better than predicting none.", "caveats": ["By our own rule, a cell is partly crystallised if its cations' strongest Bragg peak is over half a perfect crystal's. Glassy ones have 0.15 to 0.4 of it, and some lie between.", "The hybrid's gaps of these glasses can miss those of real films by about 2 eV either way. Silica's is 9.9 eV against a measured 8.9 (Afanas'ev and Stesmans, 2000), and MgO's barriers on GaN are 2.3 eV for holes and 0.1 for electrons, against a measured 1.2 and 2.8 (Supardan and colleagues, 2019)."], "quench_ps": 14.1, "partly_crystallised": false, "density_g_cm3": 4.267, "optical_permittivity_zz": 3.43, "gap_ev": {"r2scan": 4.547, "hse06": 5.596, "dielectric_dependent_pbe0": 6.722, "dielectric_dependent_pbe0_with_vibrations": 6.404}, "cations": {"Be": {"anions_around": 3.423, "median_bond_angstrom": 1.589}, "Y": {"anions_around": 6.885, "median_bond_angstrom": 2.314}}, "largest_force_left_ev_angstrom": 0.029, "structure_from_learned_potential": {"lattice_angstrom": [[11.206, 0.0, 0.0], [0.0, 11.206, 0.0], [0.0, 0.0, 11.206]], "sites_fractional": [["O", 0.1397, 0.6587, 0.2772], ["O", 0.4327, 0.9892, 0.6557], ["Y", 0.4747, 0.1348, 0.5361], ["O", 0.5696, 0.3303, 0.8338], ["Be", 0.1622, 0.0327, 0.6895], ["Be", 0.5483, 0.8834, 0.9107], ["Be", 0.7475, 0.1108, 0.0936], ["Be", 0.2521, 0.6043, 0.9875], ["O", 0.0425, 0.1196, 0.2091], ["Y", 0.0735, 0.5942, 0.8097], ["O", 0.0115, 0.8857, 0.8886], ["Be", 0.5559, 0.4677, 0.1538], ["Y", 0.4534, 0.2214, 0.9825], ["O", 0.1574, 0.7067, 0.9793], ["Be", 0.8883, 0.4347, 0.3276], ["Y", 0.1851, 0.3113, 0.5238], ["Be", 0.4157, 0.6513, 0.1502], ["O", 0.0325, 0.7408, 0.5246], ["O", 0.9412, 0.8843, 0.3776], ["Be", 0.1149, 0.8589, 0.8075], ["O", 0.2088, 0.9558, 0.7931], ["Be", 0.9288, 0.2065, 0.2526], ["O", 0.2531, 0.4531, 0.3949], ["Be", 0.8445, 0.6949, 0.8008], ["O", 0.4402, 0.1213, 0.1607], ["O", 0.5941, 0.8164, 0.3532], ["Be", 0.6015, 0.4185, 0.9361], ["Y", 0.1946, 0.6278, 0.4706], ["O", 0.8247, 0.2184, 0.1567], ["O", 0.8364, 0.6761, 0.4621], ["O", 0.8169, 0.0304, 0.9962], ["O", 0.5902, 0.2636, 0.4226], ["O", 0.8919, 0.619, 0.6904], ["Be", 0.2913, 0.179, 0.784], ["O", 0.1459, 0.7585, 0.7161], ["O", 0.3354, 0.5956, 0.6079], ["O", 0.8417, 0.8883, 0.5848], ["O", 0.0894, 0.1777, 0.9128], ["O", 0.0348, 0.5119, 0.5223], ["Be", 0.2932, 0.9167, 0.4068], ["Y", 0.8525, 0.3998, 0.0748], ["Y", 0.7733, 0.221, 0.5279], ["Y", 0.136, 0.4656, 0.2204], ["Y", 0.9915, 0.238, 0.7527], ["O", 0.9858, 0.275, 0.5548], ["O", 0.0809, 0.4059, 0.7686], ["O", 0.2061, 0.947, 0.3026], ["O", 0.6864, 0.4274, 0.19], ["Y", 0.7153, 0.1514, 0.8467], ["O", 0.3842, 0.7803, 0.1753], ["Y", 0.0153, 0.0389, 0.0238], ["Be", 0.2659, 0.0005, 0.9127], ["Y", 0.3927, 0.4485, 0.7347], ["O", 0.7694, 0.3745, 0.6953], ["O", 0.981, 0.3419, 0.2848], ["O", 0.5625, 0.4485, 0.6304], ["O", 0.9231, 0.6804, 0.9181], ["O", 0.4974, 0.4147, 0.03], ["Y", 0.2025, 0.8172, 0.1488], ["Be", 0.1158, 0.8309, 0.5899], ["O", 0.434, 0.8504, 0.8446], ["Y", 0.761, 0.9498, 0.3481], ["O", 0.8548, 0.0932, 0.697], ["Be", 0.5338, 0.9073, 0.4541], ["O", 0.5406, 0.6056, 0.163], ["O", 0.5891, 0.5894, 0.4351], ["O", 0.5949, 0.9958, 0.8321], ["O", 0.8582, 0.2932, 0.8916], ["Y", 0.2506, 0.1343, 0.2121], ["O", 0.0456, 0.4567, 0.0483], ["O", 0.0005, 0.8317, 0.1055], ["O", 0.4615, 0.395, 0.2427], ["Be", 0.9528, 0.4021, 0.5175], ["Be", 0.5639, 0.7216, 0.4517], ["O", 0.6401, 0.188, 0.0245], ["O", 0.3123, 0.5571, 0.1091], ["Be", 0.3762, 0.4212, 0.1281], ["O", 0.3258, 0.2973, 0.8387], ["O", 0.2116, 0.1719, 0.401], ["O", 0.8854, 0.5433, 0.2433], ["O", 0.2433, 0.837, 0.5125], ["Y", 0.7875, 0.8333, 0.0038], ["Be", 0.6204, 0.3359, 0.7002], ["Be", 0.9197, 0.9836, 0.6419], ["Y", 0.7284, 0.5421, 0.5828], ["Be", 0.0239, 0.7704, 0.9764], ["Be", 0.7874, 0.396, 0.8322], ["Be", 0.9526, 0.6292, 0.5566], ["O", 0.3724, 0.3132, 0.5784], ["O", 0.2721, 0.3204, 0.1144], ["O", 0.1951, 0.1637, 0.6837], ["Y", 0.0513, 0.0466, 0.3984], ["Be", 0.9057, 0.8027, 0.4952], ["O", 0.5977, 0.8623, 0.0316], ["O", 0.3676, 0.0846, 0.8648], ["Y", 0.9549, 0.7257, 0.2682], ["O", 0.2638, 0.5332, 0.8725], ["O", 0.6769, 0.0455, 0.2078], ["O", 0.0613, 0.9733, 0.6097], ["Y", 0.6133, 0.2424, 0.2302], ["O", 0.8264, 0.4159, 0.4548], ["Be", 0.4516, 0.9911, 0.7914], ["Y", 0.6642, 0.9003, 0.6692], ["O", 0.2219, 0.9919, 0.0438], ["O", 0.6225, 0.1972, 0.6592], ["Y", 0.1684, 0.3528, 0.9421], ["Y", 0.5103, 0.9297, 0.1897], ["O", 0.4204, 0.97, 0.4008], ["O", 0.7375, 0.779, 0.8084], ["Y", 0.6954, 0.6235, 0.2693], ["Y", 0.4606, 0.4309, 0.44], ["Y", 0.3558, 0.7947, 0.6761], ["O", 0.6338, 0.0056, 0.4928], ["O", 0.5323, 0.7914, 0.5639], ["O", 0.78, 0.7843, 0.1992], ["O", 0.7263, 0.4741, 0.929], ["O", 0.8673, 0.1267, 0.3789]]}, "structure_after_r2scan": {"lattice_angstrom": [[11.351, 0.036, 0.131], [0.036, 11.049, 0.104], [0.131, 0.104, 11.129]], "sites_fractional": [["O", 0.1342, 0.6568, 0.2781], ["O", 0.4374, 0.9876, 0.6596], ["Y", 0.4761, 0.1364, 0.5364], ["O", 0.573, 0.3246, 0.8342], ["Be", 0.1645, 0.0269, 0.6933], ["Be", 0.5528, 0.8771, 0.9129], ["Be", 0.7493, 0.1161, 0.094], ["Be", 0.2499, 0.6076, 0.9842], ["O", 0.0447, 0.1218, 0.2117], ["Y", 0.0687, 0.5877, 0.8163], ["O", 0.0105, 0.888, 0.8896], ["Be", 0.5519, 0.4713, 0.1461], ["Y", 0.457, 0.2177, 0.9787], ["O", 0.1553, 0.7112, 0.9779], ["Be", 0.8866, 0.4349, 0.3238], ["Y", 0.1865, 0.3137, 0.5285], ["Be", 0.4139, 0.6572, 0.1428], ["O", 0.0314, 0.7414, 0.5314], ["O", 0.9426, 0.8862, 0.3781], ["Be", 0.1175, 0.8515, 0.8151], ["O", 0.2143, 0.9461, 0.7959], ["Be", 0.9298, 0.2082, 0.2515], ["O", 0.2528, 0.455, 0.3934], ["Be", 0.8412, 0.6892, 0.8062], ["O", 0.4395, 0.1212, 0.159], ["O", 0.5924, 0.8169, 0.3522], ["Be", 0.602, 0.4176, 0.9324], ["Y", 0.192, 0.6289, 0.4712], ["O", 0.8315, 0.2214, 0.1521], ["O", 0.8398, 0.6774, 0.4668], ["O", 0.8174, 0.0342, 0.9959], ["O", 0.5891, 0.2684, 0.4212], ["O", 0.8903, 0.6106, 0.6969], ["Be", 0.295, 0.1738, 0.7836], ["O", 0.1444, 0.7514, 0.7207], ["O", 0.3382, 0.5948, 0.5997], ["O", 0.8405, 0.8919, 0.5872], ["O", 0.0908, 0.1744, 0.9124], ["O", 0.0323, 0.5091, 0.5185], ["Be", 0.2926, 0.9205, 0.4115], ["Y", 0.8524, 0.4054, 0.0676], ["Y", 0.7714, 0.2198, 0.5273], ["Y", 0.1386, 0.4631, 0.2187], ["Y", 0.9953, 0.2337, 0.7516], ["O", 0.989, 0.2681, 0.5509], ["O", 0.0936, 0.4005, 0.7585], ["O", 0.2068, 0.9477, 0.3073], ["O", 0.6813, 0.4301, 0.1787], ["Y", 0.7176, 0.1539, 0.8461], ["O", 0.3816, 0.786, 0.1749], ["Y", 0.0123, 0.0391, 0.0307], ["Be", 0.2625, 0.998, 0.9158], ["Y", 0.3917, 0.45, 0.7326], ["O", 0.7659, 0.3686, 0.691], ["O", 0.9829, 0.3449, 0.2836], ["O", 0.5621, 0.4497, 0.6314], ["O", 0.9199, 0.6801, 0.9242], ["O", 0.4939, 0.4172, 0.0239], ["Y", 0.1998, 0.8168, 0.1535], ["Be", 0.1141, 0.829, 0.5973], ["O", 0.4444, 0.8402, 0.844], ["Y", 0.7626, 0.9509, 0.3478], ["O", 0.8541, 0.0938, 0.7008], ["Be", 0.5339, 0.9071, 0.4556], ["O", 0.5375, 0.6111, 0.154], ["O", 0.5934, 0.5879, 0.4321], ["O", 0.5934, 0.9986, 0.8372], ["O", 0.864, 0.3, 0.8864], ["Y", 0.2504, 0.1325, 0.2133], ["O", 0.0481, 0.4609, 0.0402], ["O", 0.0004, 0.8339, 0.1092], ["O", 0.4588, 0.399, 0.2392], ["Be", 0.9544, 0.3963, 0.5092], ["Be", 0.5655, 0.7203, 0.4526], ["O", 0.644, 0.195, 0.0259], ["O", 0.312, 0.5635, 0.1051], ["Be", 0.3756, 0.4246, 0.1235], ["O", 0.3292, 0.2932, 0.8372], ["O", 0.2089, 0.1748, 0.4017], ["O", 0.8753, 0.5438, 0.2376], ["O", 0.2415, 0.8396, 0.5189], ["Y", 0.7889, 0.8363, 0.0029], ["Be", 0.6188, 0.3336, 0.6984], ["Be", 0.9189, 0.9808, 0.6504], ["Y", 0.7288, 0.5408, 0.5805], ["Be", 0.0219, 0.7721, 0.9804], ["Be", 0.7886, 0.399, 0.8248], ["Be", 0.9522, 0.6266, 0.561], ["O", 0.3729, 0.3146, 0.5779], ["O", 0.2708, 0.324, 0.1143], ["O", 0.201, 0.1581, 0.6846], ["Y", 0.0489, 0.052, 0.4039], ["Be", 0.9079, 0.8057, 0.4989], ["O", 0.6004, 0.8597, 0.0351], ["O", 0.3664, 0.0784, 0.8687], ["Y", 0.9501, 0.7232, 0.2721], ["O", 0.2617, 0.5341, 0.8706], ["O", 0.677, 0.0498, 0.2089], ["O", 0.0597, 0.9721, 0.6199], ["Y", 0.6093, 0.2465, 0.228], ["O", 0.8277, 0.4131, 0.4527], ["Be", 0.4536, 0.9864, 0.7963], ["Y", 0.6606, 0.9025, 0.6713], ["O", 0.2172, 0.9926, 0.0471], ["O", 0.6209, 0.1937, 0.6573], ["Y", 0.1713, 0.3484, 0.94], ["Y", 0.5122, 0.9304, 0.1927], ["O", 0.4201, 0.9712, 0.4048], ["O", 0.7367, 0.7781, 0.8108], ["Y", 0.6887, 0.6256, 0.2593], ["Y", 0.4585, 0.4357, 0.4387], ["Y", 0.3557, 0.7938, 0.6784], ["O", 0.6327, 0.0047, 0.4912], ["O", 0.5353, 0.7888, 0.5663], ["O", 0.7807, 0.7894, 0.2012], ["O", 0.7238, 0.4773, 0.9195], ["O", 0.8664, 0.1289, 0.3762]]}, "run_times": ["r²SCAN and HSE06 on the channel's crystal in our DFT code (4 atoms): 11 s on 16 vCPUs (Intel Xeon).", "melt, quench and vibrations of the glass with PET-MAD, 6 runs (117 atoms): 1,626 to 2,444 s each on 4 vCPUs (AMD EPYC).", "r²SCAN relaxation of the glass in our DFT code, 6 runs (117 atoms): 111 to 686 s each on 16 vCPUs (AMD EPYC, Intel Xeon).", "levels of the glass in our DFT code, once with HSE06 and twice with dielectric-dependent PBE0, 6 runs (117 atoms): 167 to 436 s each on 16 vCPUs (AMD EPYC, Intel Xeon).", "melt and quench of the insulator on the channel with PET-MAD, 10 runs (303 atoms): 709 to 1,813 s each on 16 vCPUs (AMD EPYC, Intel Xeon).", "r²SCAN relaxation of the stack in our DFT code, 10 runs (393 atoms): 286 to 1,005 s each on 16 vCPUs (AMD EPYC, Intel Xeon)."]}